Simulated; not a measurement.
{"material": "amorphous SiO₂/largely crystalline HfO₂ with an oxide layer of 75% Lu and 25% W", "family": "dipole layers between amorphous silica and largely crystalline hafnia", "design": {"dopant": "W", "codopant": "Lu", "share": 75}, "added_cations_1e14_per_cm2": {"Lu": 5.44, "W": 1.81}, "method": "Learned potentials made this structure. NEP89 quenched the two films, and PET-MAD relaxed them, and then, with every mass set to 25 u, melted the middle of the stack at 5000 K, held it at 3200 K for 4.5 ps, cooled it to 1400 K in 9 ps and then to 100 K, and relaxed it. r²SCAN at 500 eV (PAW, Γ point, dipole correction) then relaxed it for up to 12 steps, towards 0.12 eV/Å. Atoms tagged 0 stayed where the potentials put them, and those tagged 2 moved as one body. The undoped stacks' and crystalline oxides' values were calculated beforehand in the DFT code, with the same PAW files. A threshold shift is the vacuum step of a blank, which is the same stack with a layer of HfO₂, less this stack's.", "check_against_measurements": "This method missed its check: for six elements, differences between mean shifts were 0.32 V off, where 0.25 was allowed and predicting no change gives 0.44. That supports a large change's direction, and not its size. The other quantities are unchecked. No measured shift was compared for Lu. No measured shift was compared for W.", "limits": "There is no silicon channel, gate metal or fixed charge, and the layer was put at the interface by hand. The potentials have no explicit long-range electrostatics. PET-MAD's energies favour large dipoles more than r²SCAN's do, so it probably exaggerates differences between layers. The slab's free faces can set its gap. The melt's height is fixed by an assumed volume for each oxide, which the added thickness mostly repeats.", "note": "This is one small glass. Its step scatters from glass to glass by 0.6 to 1.2 V, depending on the layer, so only the mean of many is a prediction. A state's shares are as the DFT code divides it among the atoms, and another division would give other shares.", "zero_of_the_shifts": "The blank only adds HfO₂ to HfO₂, which should shift nothing, yet its vacuum step lies 0.26 ± 0.05 V from that of the stack with no layer, for an unknown cause. So the zero of these shifts is unsure by about that much, and those from the blank were mostly more negative than the measured ones. This layer's mean shift is negative from the blank and positive from the stack with no layer, so the calculation doesn't show which way it moves a threshold.", "threshold_shift_of_all_cells_V": {"mean": -0.104, "standard_error": 0.07, "cells": 127, "mean_from_the_stack_with_no_layer": 0.164}, "r2SCAN": {"vacuum_step_hafnia_less_silica_eV": -0.975, "slab_gap_eV": 3.552, "highest_filled_state_shares": {"O": 0.95, "Si": 0.0, "Hf": 0.04, "W": 0.0, "Lu": 0.0}, "lowest_empty_state_shares": {"O": 0.41, "Si": 0.0, "Hf": 0.06, "W": 0.52, "Lu": 0.01}, "threshold_shift_V": -0.633, "largest_force_left_eV_per_angstrom": 0.97, "dopants": {"Lu": {"effective_coordination_number": 5.13, "oxygen_bond_angstrom": 2.188, "share_of_its_oxygens_on_Si": 0.64, "share_of_its_oxygens_on_Hf": 0.32}, "W": {"effective_coordination_number": 4.57, "oxygen_bond_angstrom": 1.83, "share_of_its_oxygens_on_Si": 0.1, "share_of_its_oxygens_on_Hf": 0.5}}, "Si_O_Si_bridges": 37, "oxygens_on_one_Si": 22, "O_O_bonds": 0}, "structure_from_the_learned_potentials": {"cell_angstrom": [10.5, 10.5, 29.0], "elements": "O O O Si O Si O Si O O O Si Si O Si O Si O O Si O O O Si Si O O O Si Si O Si O Si O Si O Si O Si O O Si O Si O O O O Si O O O O O O O O O O Si O Si O Si O O O O O Si O Hf Hf O Hf O O O O O O Hf O Hf Hf O Hf O Hf O O O O O Hf Hf Hf O O Hf O Hf O O O O Hf Hf O O O Hf O O O Hf O O Hf O O O Hf O O O O O O Hf O Hf O O O Hf O O Hf O O Hf O W Lu Lu O O Lu O Lu O O Lu O O O Lu O W O O O O O O", "tags": "11101001101000111110100100000011100101010110010010110101001111001000111022211212212212111122111211121212112121212212112221222121211121221212122111111111111111111111111", "positions_angstrom": [[2.548, 5.735, 9.688], [4.47, 0.381, 9.638], [6.872, 6.256, 15.261], [3.048, 6.274, 8.273], [5.723, 5.876, 9.888], [3.704, 4.766, 5.808], [3.866, 1.414, 7.318], [3.064, 0.06, 10.396], [2.341, 0.428, 15.392], [5.513, 8.206, 5.193], [7.342, 7.58, 12.069], [8.765, 9.824, 6.126], [5.03, 0.634, 8.135], [2.208, 0.648, 5.369], [2.386, 9.348, 15.86], [8.376, 1.81, 9.714], [5.659, 7.219, 8.887], [8.25, 9.768, 11.109], [9.133, 3.19, 11.579], [8.962, 6.721, 6.317], [3.578, 10.251, 18.132], [8.94, 5.704, 7.596], [10.147, 10.12, 5.281], [7.87, 3.127, 10.563], [7.987, 1.631, 8.112], [7.657, 6.452, 5.346], [0.04, 3.918, 8.754], [5.44, 9.821, 7.243], [5.764, 9.775, 5.636], [8.961, 4.293, 8.393], [9.637, 2.364, 15.905], [6.875, 8.895, 11.268], [1.571, 3.818, 11.3], [3.611, 1.467, 5.718], [2.461, 5.691, 5.205], [4.863, 9.82, 17.2], [8.666, 0.412, 7.315], [9.552, 4.134, 12.849], [1.766, 6.825, 7.451], [1.225, 9.904, 8.972], [6.324, 6.992, 7.39], [7.96, 4.441, 9.645], [6.52, 5.237, 16.414], [6.371, 1.542, 8.185], [6.106, 6.777, 5.785], [8.243, 4.272, 13.793], [8.414, 3.063, 7.463], [5.112, 5.533, 5.382], [2.432, 9.154, 9.768], [1.471, 6.856, 5.842], [6.325, 8.411, 9.765], [10.294, 9.632, 9.627], [4.819, 0.511, 5.041], [3.979, 8.914, 16.084], [8.879, 8.308, 6.722], [6.402, 3.318, 11.22], [3.632, 4.993, 7.428], [3.628, 3.132, 5.395], [0.153, 8.874, 12.228], [10.442, 0.796, 11.694], [9.848, 9.858, 11.197], [5.839, 9.763, 12.119], [1.202, 9.896, 5.788], [1.726, 8.403, 5.308], [5.57, 4.885, 11.172], [1.096, 9.805, 7.392], [4.09, 7.516, 8.471], [7.354, 10.024, 5.309], [0.582, 5.499, 14.87], [4.064, 4.393, 11.318], [2.563, 5.073, 11.174], [10.402, 6.494, 5.575], [4.073, 9.418, 23.525], [9.33, 9.413, 23.537], [5.22, 0.665, 23.959], [0.661, 0.484, 18.53], [6.698, 3.657, 15.876], [0.294, 2.413, 22.14], [7.188, 0.531, 20.235], [5.545, 5.917, 22.14], [5.216, 4.168, 23.954], [4.367, 0.94, 20.374], [4.069, 5.914, 23.524], [8.076, 2.413, 21.954], [7.825, 6.352, 13.472], [1.411, 0.665, 22.422], [6.802, 4.133, 20.254], [0.489, 7.712, 18.45], [1.448, 2.43, 18.44], [8.054, 5.805, 19.753], [0.296, 9.415, 22.142], [8.071, 5.917, 21.953], [1.737, 4.171, 20.365], [10.147, 4.506, 17.025], [4.158, 4.349, 19.836], [1.406, 7.664, 22.418], [7.818, 1.748, 16.276], [0.466, 4.379, 18.825], [1.632, 7.743, 20.211], [2.78, 0.67, 23.898], [8.102, 2.36, 19.862], [10.473, 7.659, 23.952], [3.095, 6.161, 19.886], [5.215, 7.665, 23.956], [5.409, 0.563, 16.294], [9.537, 1.384, 18.988], [8.034, 0.665, 23.916], [3.685, 9.657, 20.059], [4.07, 2.414, 23.527], [1.795, 0.476, 20.158], [2.819, 5.911, 21.936], [9.333, 3.993, 19.896], [1.407, 4.163, 22.42], [2.825, 9.426, 21.937], [8.28, 10.377, 17.084], [5.551, 9.418, 22.145], [3.079, 2.439, 19.787], [9.205, 7.597, 14.383], [2.776, 4.166, 23.893], [9.328, 2.411, 23.537], [0.291, 5.912, 22.137], [9.882, 6.258, 19.191], [8.03, 7.666, 23.91], [6.661, 4.166, 22.436], [10.473, 4.162, 23.955], [9.987, 9.345, 19.171], [2.823, 2.413, 21.936], [4.286, 7.701, 19.895], [2.777, 7.667, 23.888], [7.074, 2.46, 18.137], [7.82, 9.515, 19.104], [9.688, 5.704, 12.472], [9.325, 5.911, 23.536], [7.431, 7.7, 20.003], [8.03, 4.164, 23.91], [8.08, 9.423, 21.954], [5.564, 3.884, 18.487], [10.477, 0.662, 23.957], [7.272, 5.35, 17.9], [6.665, 0.666, 22.44], [1.806, 5.994, 18.306], [5.55, 2.415, 22.146], [6.66, 7.666, 22.437], [7.125, 9.148, 15.001], [8.809, 8.975, 15.593], [3.693, 1.988, 15.994], [6.262, 3.292, 13.752], [2.008, 3.332, 15.831], [6.12, 5.325, 12.627], [0.783, 7.067, 13.326], [1.788, 8.608, 14.55], [5.706, 0.066, 14.04], [4.997, 5.13, 17.009], [9.348, 7.958, 17.033], [1.204, 0.002, 13.342], [9.922, 10.148, 14.875], [1.392, 9.225, 17.21], [2.29, 6.189, 12.272], [0.496, 2.515, 10.269], [7.276, 1.473, 14.356], [0.374, 3.838, 15.482], [4.64, 2.024, 14.132], [4.19, 2.525, 18.044], [1.828, 0.915, 9.488], [2.859, 0.248, 11.953], [6.018, 9.238, 18.149], [0.146, 3.252, 13.643]]}, "structure_after_r2SCAN": {"cell_angstrom": [10.5, 10.5, 29.0], "elements": "O O O Si O Si O Si O O O Si Si O Si O Si O O Si O O O Si Si O O O Si Si O Si O Si O Si O Si O Si O O Si O Si O O O O Si O O O O O O O O O O Si O Si O Si O O O O O Si O Hf Hf O Hf O O O O O O Hf O Hf Hf O Hf O Hf O O O O O Hf Hf Hf O O Hf O Hf O O O O Hf Hf O O O Hf O O O Hf O O Hf O O O Hf O O O O O O Hf O Hf O O O Hf O O Hf O O Hf O W Lu Lu O O Lu O Lu O O Lu O O O Lu O W O O O O O O", "tags": "11101001101000111110100100000011100101010110010010110101001111001000111022211212212212111122111211121212112121212212112221222121211121221212122111111111111111111111111", "positions_angstrom": [[2.55, 5.67, 9.656], [4.466, 0.385, 9.628], [6.662, 6.568, 15.273], [3.048, 6.274, 8.273], [5.716, 5.888, 9.866], [3.704, 4.766, 5.808], [3.866, 1.414, 7.318], [3.061, 0.064, 10.371], [2.484, 0.307, 15.39], [5.513, 8.206, 5.193], [7.272, 7.721, 12.145], [8.765, 9.824, 6.126], [5.03, 0.634, 8.135], [2.208, 0.648, 5.369], [2.647, 9.178, 15.615], [8.352, 1.826, 9.722], [5.659, 7.226, 8.876], [8.224, 9.824, 11.08], [8.99, 3.231, 11.639], [8.962, 6.721, 6.317], [3.754, 10.2, 17.944], [8.94, 5.704, 7.596], [10.147, 10.12, 5.281], [7.804, 3.142, 10.552], [7.987, 1.631, 8.112], [7.657, 6.452, 5.346], [0.04, 3.918, 8.754], [5.44, 9.821, 7.243], [5.764, 9.775, 5.636], [8.961, 4.293, 8.393], [9.95, 2.267, 15.467], [6.841, 8.972, 11.224], [1.699, 3.662, 11.243], [3.611, 1.467, 5.718], [2.461, 5.691, 5.205], [5.064, 9.74, 16.999], [8.666, 0.412, 7.315], [9.386, 4.235, 12.859], [1.766, 6.825, 7.451], [1.217, 9.914, 8.968], [6.324, 6.992, 7.39], [7.954, 4.45, 9.635], [6.416, 5.679, 16.565], [6.371, 1.542, 8.185], [6.106, 6.777, 5.785], [8.21, 4.383, 13.98], [8.414, 3.063, 7.463], [5.112, 5.533, 5.382], [2.425, 9.158, 9.754], [1.471, 6.856, 5.842], [6.343, 8.421, 9.739], [10.282, 9.671, 9.622], [4.819, 0.511, 5.041], [4.23, 8.783, 15.899], [8.879, 8.308, 6.722], [6.31, 3.336, 11.122], [3.632, 4.993, 7.428], [3.628, 3.132, 5.395], [0.096, 8.901, 12.214], [10.42, 0.82, 11.708], [9.818, 9.896, 11.183], [5.767, 9.871, 11.981], [1.202, 9.896, 5.788], [1.726, 8.403, 5.308], [5.579, 4.9, 11.145], [1.096, 9.805, 7.392], [4.09, 7.516, 8.471], [7.354, 10.024, 5.309], [0.66, 5.613, 14.908], [4.075, 4.49, 11.423], [2.546, 5.016, 11.136], [10.402, 6.494, 5.575], [4.812, 9.267, 23.224], [10.069, 9.262, 23.236], [5.958, 0.514, 23.658], [1.428, 0.339, 18.265], [6.217, 4.075, 16.049], [1.032, 2.262, 21.84], [7.968, 0.44, 19.869], [6.284, 5.766, 21.839], [5.955, 4.017, 23.654], [5.085, 0.733, 20.097], [4.808, 5.763, 23.224], [8.814, 2.262, 21.653], [7.729, 6.473, 13.511], [2.15, 0.514, 22.122], [7.497, 3.97, 19.965], [1.12, 7.61, 18.435], [2.35, 2.206, 17.912], [8.638, 5.689, 19.497], [1.035, 9.264, 21.841], [8.81, 5.766, 21.653], [2.407, 3.893, 20.034], [10.499, 4.116, 16.952], [4.871, 4.061, 19.781], [2.144, 7.513, 22.118], [8.203, 1.688, 16.031], [1.075, 4.226, 18.601], [2.346, 7.65, 19.926], [3.518, 0.519, 23.597], [8.885, 2.238, 19.542], [11.212, 7.508, 23.652], [3.923, 5.885, 19.461], [5.954, 7.514, 23.655], [5.56, 0.476, 16.108], [10.436, 1.524, 18.62], [8.773, 0.514, 23.615], [4.467, 9.431, 19.774], [4.809, 2.263, 23.226], [2.385, 0.467, 19.97], [3.557, 5.76, 21.635], [9.992, 3.979, 19.781], [2.146, 4.012, 22.119], [3.563, 9.275, 21.636], [8.444, 10.458, 16.958], [6.29, 9.267, 21.845], [3.788, 2.205, 19.543], [9.247, 7.514, 14.486], [3.515, 4.015, 23.592], [10.066, 2.26, 23.236], [1.03, 5.761, 21.836], [10.401, 6.134, 18.76], [8.769, 7.515, 23.61], [7.4, 4.015, 22.135], [11.211, 4.011, 23.654], [10.547, 9.31, 18.951], [3.562, 2.262, 21.636], [4.973, 7.462, 19.833], [3.515, 7.516, 23.587], [7.828, 2.562, 17.806], [8.402, 9.265, 18.827], [9.5, 5.794, 12.436], [10.064, 5.76, 23.235], [7.925, 7.563, 19.876], [8.768, 4.013, 23.609], [8.818, 9.272, 21.654], [6.218, 3.796, 18.306], [11.216, 0.511, 23.656], [7.632, 5.475, 17.697], [7.404, 0.515, 22.139], [2.339, 5.806, 18.102], [6.289, 2.264, 21.846], [7.399, 7.515, 22.136], [7.286, 9.35, 14.8], [8.855, 8.979, 15.548], [3.758, 1.936, 16.108], [6.105, 3.535, 13.942], [2.323, 3.42, 15.361], [6.191, 5.36, 12.58], [0.726, 7.076, 13.268], [2.025, 8.572, 14.261], [5.758, 0.279, 13.887], [5.173, 5.682, 17.69], [9.033, 8.1, 17.176], [1.249, 0.008, 13.313], [10.124, 10.04, 14.908], [1.725, 8.87, 16.942], [2.125, 6.156, 12.16], [0.446, 2.509, 10.26], [7.262, 1.76, 14.253], [0.624, 3.86, 15.257], [4.613, 2.111, 14.151], [4.938, 2.4, 17.853], [1.818, 0.919, 9.48], [2.875, 0.252, 11.927], [6.104, 9.231, 18.13], [0.202, 3.505, 13.421]]}, "run_times": ["melt and quench of 2 cells with the learned potential PET-MAD, 64 runs (167 atoms): 3,317 to 6,830 s each on 4 vCPUs (AMD EPYC).", "r²SCAN relaxation, 128 runs (167 atoms): 148 to 882 s each on 16 vCPUs (AMD EPYC, Intel Xeon).", "HSE06 single point, 4 runs (167 atoms): 535 to 853 s each on 16 vCPUs (AMD EPYC, Intel Xeon)."]}